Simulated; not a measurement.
{"formula": "AgZn2InS4", "space_group": "I-42m", "property": "point defect", "of": {"defect": "Tm on Ag's site"}, "method": {"name": "HSE06 supercell at one k-point, with the atoms held where r²SCAN left them after a search in PBEsol, and corrected for its size, with the 4f electrons of Tm held in the core, as many as Tm³⁺ has", "program": "VASP 6.6.1, with our DFT code for the band gap and the permittivities, and pydefect 0.10.1 for the correction", "known_error": "This sort of defect wasn't checked systematically, but donors' levels deeper than 0.1 eV were 0.3 eV from measured ones on average, and anion vacancies' 0.5 eV; any level at which the 4f shell of Tm gains or loses an electron is missing, and so is any charge that needs one."}, "notes": ["Charges from +2 to 0 were calculated, in a supercell of 48 atoms whose images lie 10.5 Å apart. There, at one mean-value k-point, away from Γ, VASP relaxed nine defect structures with PBEsol, and then, with r²SCAN, the best at each charge that the defect held. A relaxation stops, often at its first step in the second functional, once it is predicted to gain under 4 meV more in the first or 8 meV in the second, and that gain is counted. One that runs out of steps may have up to 50 meV left. The size correction (after Kumagai and Oba) uses a static permittivity of 9.1 to 9.3 by axis.", "Only the nearest neighbours are listed, so longer bonds may be left out.", "The remaining notes are on the crystal's structure and ground state.", "r²SCAN puts Cu's and Ag's filled d levels too high, so such a compound's gap is typically 0.6 to 1.1 eV too narrow, and can close."], "caution": "Some of these results are doubtful; see the notes after them.", "values": {"host_band_gap_eV": 2.18, "stable_charges": [2, 0], "further_charges_may_be_stable": true, "transition_levels": [{"charges": "+2/0", "above_valence_band_eV": 2.05, "below_conduction_band_eV": 0.12}]}, "structure": {"cell": {"a": 5.588, "c": 11.236}, "sites": [["Ag", "2a", 0, 0, 0], ["Zn", "4d", 0, 0.5, 0.25], ["In", "2b", 0, 0, 0.5], ["S", "8i", 0.2455, 0.2455, 0.3637]], "relaxed_in": "r²SCAN", "starting_structure": "a calculated one, made by putting other elements into a structure from the Materials Project or the Crystallography Open Database and relaxing it with the learned potential PET-OMat"}, "ground_state": {"method": "r²SCAN", "program": "our DFT code", "energy_above_hull_meV_per_atom": 18, "magnetic_order": "none"}, "notes_on_the_results": {"notes": ["VASP then ran HSE06 on four of the defect's structures and on the perfect cell, with the atoms held. Those are the states that were stable in r²SCAN or might become so, and the hybrid hasn't tested any other charge. The valence-band top is the perfect cell's highest level, moved by r²SCAN's step from its k-point to the true top, and the gap of 2.2 eV is HSE06's by our DFT code.", "As the Fermi level rises through the gap, the defect's charge goes from +2 to 0. (+2/0) lies 2.05 eV above the valence-band top and 0.12 eV below the conduction-band bottom. It takes more than one electron at once, but there the charge +1 lies 0.00 eV higher by a hydrogen-like estimate, so near that a negative U isn't shown. No negative state was found to be stable in the gap.", "Counting from the valence-band top, the study from r²SCAN's energies, in the same gap, has (+2/0) at 1.94 eV.", "At a charge of +2, it has 4 S at 2.57 Å, where Ag had 4 S at 2.53 Å. At a charge of 0, it has 4 S at 2.50 to 2.70 Å and 1 In at 2.99 Å, where Ag had 4 S at 2.53 Å, and lies 0.5 Å off the site, and one S atom has moved 0.7 Å off its site.", "The 4f electrons of Tm are held in the core, so any band edge, level or trapping that they would bring is left out. No run was made at a negative charge, since the search stops where PBEsol shows no level of the defect's own for more electrons, so such a state isn't ruled out."]}, "run_times": {"this_property": ["Our DFT code, r²SCAN single point (8 atoms, 75 k-points): 9 s on 4 vCPUs (AMD EPYC).", "Our DFT code, HSE06 single point (8 atoms, 75 k-points): 25 s on 16 vCPUs (AMD EPYC).", "Our DFT code, r²SCAN single point with band energies (8 atoms, 147 k-points, bands at 4 k-points): 10 s on 4 vCPUs (AMD EPYC).", "Our DFT code, r²SCAN DFPT Γ-point phonons, permittivity and Born charges with their ground state (8 atoms, 5×5×5 k-mesh, 7×7×7 k-mesh for the density and further k-points of its own for the field's response): 28 s on 16 vCPUs (AMD EPYC).", "pydefect, finite-size charge corrections, 14 runs: 2 to 3 s each on 4 vCPUs, summing to 36 s.", "Its runs, timed or not, include those on the perfect crystal, and the semilocal search for the defect's structures."]}}